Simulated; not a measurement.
{"formula": "Ba(OCN)I", "space_group": "Pnma", "property": "dielectric response", "method": {"name": "r²SCAN perturbation theory, at 0 K", "program": "dft", "known_error": "In our tests against measurements, in r²SCAN, electronic permittivities of main-group and closed-shell compounds were typically 4% too high (65 crystals), and static ones under 20 were 4% off (85, mostly measured at room temperature)."}, "notes": ["The indices and the reflectance, at normal incidence, hold well below the gap and above the vibrations, and the polarisability is by Clausius and Mossotti's relation. A single permittivity is a mean over directions, and the single index and the reflectance follow from the mean electronic permittivity. The principal indices are listed lowest first, and the birefringence is their spread.", "Tensors have x along a and y in the plane of a and b, and a Born tensor is that of the atom at its site's listed position, with a row for each direction of the field.", "The listed frequencies are harmonic, at Γ and transverse, with each degenerate set given once. Stability away from Γ wasn't calculated.", "The values leave out spin–orbit coupling.", "The remaining notes are on the crystal's structure and ground state.", "The gap in r²SCAN is typically 20 to 30% too narrow, by our tests.", "With spin–orbit coupling a gap in r²SCAN is usually too narrow, so it needn't be nearer the real one than the gap without."], "values": {"static_permittivity": 7.49, "electronic_permittivity": 3.28, "ionic_permittivity": 4.21, "refractive_index": 1.81, "principal_refractive_indices": [1.764, 1.782, 1.883], "birefringence": 0.119, "reflectance_below_the_gap": 0.083, "electronic_polarisability_Å3_per_formula_unit": 12.3, "static_permittivity_tensor": [[7.15, 0, 0], [0, 7.11, 0], [0, 0, 8.21]], "electronic_permittivity_tensor": [[3.11, 0, 0], [0, 3.17, 0], [0, 0, 3.54]], "born_charges_e": [{"site": "Ba", "mean": 2.76, "tensor": [[2.62, 0, 0.24], [0, 2.76, 0], [-0.23, 0, 2.89]]}, {"site": "C", "mean": 1.29, "tensor": [[0.66, 0, 0.99], [0, 0.21, 0], [0.94, 0, 2.99]]}, {"site": "O", "mean": -1.43, "tensor": [[-1.14, 0, -0.65], [0, -0.46, 0], [-0.62, 0, -2.69]]}, {"site": "N", "mean": -1.44, "tensor": [[-1.0, 0, -0.43], [0, -1.28, 0], [-0.48, 0, -2.04]]}, {"site": "I", "mean": -1.17, "tensor": [[-1.14, 0, 0.08], [0, -1.24, 0], [0.16, 0, -1.14]]}], "infrared_active_frequencies_cm-1": [53, 62, 75, 76, 82, 89, 90, 128, 142, 145, 169, 175, 199, 201, 217, 618, 618, 623, 1293, 1295, 2250, 2278], "permittivity_that_each_adds": [0.01, 0.0, 0.83, 0.79, 0.9, 0.12, 0.01, 0.22, 0.29, 0.13, 0.46, 0.1, 0.02, 0.0, 0.24, 0.02, 0.0, 0.02, 0.01, 0.0, 0.04, 0.01], "other_optical_frequencies_cm-1": [42, 43, 47, 55, 55, 64, 65, 65, 69, 71, 72, 83, 95, 111, 123, 135, 136, 156, 157, 167, 168, 184, 191, 209, 210, 219, 623, 627, 628, 632, 632, 1293, 1294, 2215, 2224], "highest_polar_longitudinal_frequency_cm-1": 2288}, "structure": {"cell": {"a": 8.58, "b": 4.652, "c": 11.952}, "sites": [["Ba", "4c", 0.2375, 0.25, 0.1517], ["C", "4c", 0.1174, 0.25, 0.4489], ["O", "4c", 0.069, 0.25, 0.3538], ["N", "4c", 0.1627, 0.25, 0.5427], ["I", "4c", 0.0904, 0.25, 0.8567]], "relaxed_in": "r²SCAN", "starting_structure": "a calculated one from the Open Quantum Materials Database"}, "ground_state": {"method": "r²SCAN", "program": "dft", "energy_above_hull_meV_per_atom": 45, "magnetic_order": "none"}, "notes_on_the_results": {"notes": ["Of the 4.21 that the ions add to the mean permittivity, 0.90 comes from the vibration at 82 cm⁻¹ (kinetic energy 50% Ba and 49% I), 0.83 from that at 75 cm⁻¹ (56% I and 41% Ba) and 0.79 from that at 76 cm⁻¹ (56% I and 40% Ba). The polar vibrations' mean frequency, weighted by what each adds and taken over inverse squares, is 92 cm⁻¹.", "The lowest optical vibration's kinetic energy is 60% Ba and 35% I, and the highest one's 70% C and 22% N.", "The structure's symmetry forbids piezoelectricity."]}, "run_times": {"this_property": ["r²SCAN DFPT Γ-point phonons, permittivity and Born charges with their ground state (20 atoms, 24 k-points, further k-points of its own for the field's response): 1.7 min on 16 vCPUs (Intel Xeon)."]}}